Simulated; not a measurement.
{"formula": "KZnIn6", "space_group": "P4/mmm", "property": "Bader charges", "method": {"name": "r²SCAN, with Bader's analysis of the density", "program": "our DFT code", "known_error": "In our tests on over 100 crystals, our DFT code's and VASP's mean charges of an element differed by 0.01 e in the median, and by about 0.3 e at most, in perchlorates, where our DFT code's match a calculation with all the electrons."}, "notes": ["Sites are numbered by element in the order of the structure's list, and are given only where an element's atoms differ by 0.05 e or more.", "A Bader charge is not an oxidation state: in a salt it's usually smaller, and in an alloy it also counts how the atoms share the space.", "Our own script averages the atoms' charges, and gives any maximum of the density on a bond between two like atoms of a non-metal or metalloid to those atoms.", "Electrons between the atoms, as in an electride, count as an atom's unless the density has a maximum there."], "values": {"mean_charges_e": {"K": 0.77, "Zn": -0.21, "In": -0.09}, "charges_of_unlike_sites_e": {"In1": -0.26, "In2": -0.01}, "mean_basin_volumes_Å3": {"K": 22.2, "Zn": 19.7, "In": 30.0}}, "structure": {"cell": {"a": 4.97, "c": 8.995}, "sites": [["K", "1a", 0, 0, 0], ["Zn", "1b", 0, 0, 0.5], ["In", "2h", 0.5, 0.5, 0.1575], ["In", "4i", 0, 0.5, 0.3336]], "relaxed_in": "r²SCAN", "starting_structure": "a calculated one from the Alexandria database"}, "ground_state": {"method": "r²SCAN", "program": "our DFT code", "energy_above_hull_meV_per_atom": 3, "magnetic_order": "none"}, "run_times": {"this_property": ["Our DFT code, r²SCAN single point with Bader charges (8 atoms, 384 k-points): 32 s on 4 vCPUs (Intel Xeon)."]}}